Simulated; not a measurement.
{"formula": "KDyVCl6", "space_group": "P-31c", "property": "relaxed structure and formation energy", "method": {"name": "r²SCAN+U+rVV10 (U = 1 eV on V)", "program": "our DFT code", "known_error": "On oxides and halides with a U in our tests, it missed measured formation enthalpies by 0.03 eV per atom and volumes by 2% on average. Its competing phases and elements may have used any of our builds. Put on one zero, their energies agreed within 0.13 meV per atom in nine of ten, but about one magnetic run in fifty ended in another state."}, "notes": ["A learned potential took the relaxation's first steps, and DFT finished it. No distortion of lower symmetry was looked for, except any that an order of spins or orbitals brings, so the crystal may be unstable against one.", "The hull is built from a list of measured and predicted phases of these elements, in the same method. Most of those were relaxed by a learned potential and then loosely by DFT, which in a few left the potential's cell as it was.", "The energies of the metals with a U, and of O₂, F₂ and Cl₂, each have a shift that is fitted to measured formation enthalpies.", "The formation energy is relative to bcc K, hcp Dy (taken without spin, though weak 5d moments would lower that metal by about 20 meV per atom in r²SCAN with 4f frozen), V's fitted energy and Cl₂'s fitted energy.", "Our list of phases has no other structure of this formula, so none was compared.", "Dy is calculated as trivalent, with its 4f electrons held in the core, so their moment and levels are left out. Its PAW file is pslibrary's, regenerated with an added f projector that was set by agreement with VASP.", "Holding 4f in the core leaves false steps in formation energy from one lanthanide to the next. The energy above the hull mostly cancels these steps. A frozen 4f shell overstates the lanthanides' contraction. In our r²SCAN tests against measured cells, insulators' volumes were typically 2% too large with Pr or Nd and 1 to 2% too small with Dy to Tm, against 0.5% too large with Y, La or Lu.", "In our tests on five chlorides and bromides, the gap in r²SCAN with a U was up to 1.5 eV too narrow.", "r²SCAN+U+rVV10 can choose the wrong magnetic order, or give one to a crystal that really has none."], "caution": "Some of these results are doubtful; see the notes after them.", "values": {"formation_energy_eV_per_atom": -2.211, "energy_above_hull_meV_per_atom": 29, "band_gap_eV": 3.35, "gap_is_direct": false, "least_direct_gap_eV": 3.36, "density_g_per_cm3": 3.03, "volume_Å3_per_atom": 28.33, "magnetic_order_without_4f_moments": "ferromagnetic", "kind_of_order_is_decided_in_this_method": false, "net_moment_without_4f_moments_μB_per_formula_unit": 3.0, "dimensions_of_bonding": 3, "is_polar": false, "nearest_neighbours_Å": {"V–Cl": 2.51, "Dy–Cl": 2.63, "K–Cl": 3.07}, "neighbours": {"K": "6 Cl at 3.07 Å [KCl₆ octahedron, angles 86 to 94°]", "Dy": "6 Cl at 2.63 Å [DyCl₆ octahedron, angles 81 to 96°]", "V": "6 Cl at 2.51 Å [VCl₆ octahedron, angles 86 to 96°]", "Cl": "1 V at 2.51 Å, 1 Dy at 2.63 Å and 1 K at 3.07 Å"}, "shortest_distances_of_other_pairs_Å": {"Dy–V": 3.83}, "lowest_mixture_of_other_formulas": [{"formula": "K2DyCl5", "space_group": "Pnma", "share_of_atoms": 0.444, "formation_energy_eV_per_atom": -2.506, "structure_is_from": "the Materials Project"}, {"formula": "VCl2", "space_group": "P-3m1", "share_of_atoms": 0.333, "formation_energy_eV_per_atom": -1.623, "structure_is_from": "the Materials Project"}, {"formula": "DyCl3", "space_group": "Cmcm", "share_of_atoms": 0.222, "formation_energy_eV_per_atom": -2.633, "structure_is_from": "the Materials Project"}], "energy_above_that_mixture_meV_per_atom": 29}, "structure": {"cell": {"a": 6.629, "c": 13.4}, "sites": [["K", "2b", 0, 0, 0], ["Dy", "2c", "1/3", "2/3", 0.25], ["V", "2d", "2/3", "1/3", 0.25], ["Cl", "12i", 0.0151, 0.3734, 0.6406]], "relaxed_in": "r²SCAN+U+rVV10 (U = 1 eV on V)", "before_relaxation": {"source": "a calculated one from the Alexandria database", "space_group": "P-31c", "cell": {"a": 6.645, "c": 14.182}, "sites": [["K", "2b", 0, 0, 0], ["Dy", "2c", "1/3", "2/3", 0.25], ["V", "2d", "2/3", "1/3", 0.25], ["Cl", "12i", 0.0178, 0.3739, 0.6464]]}}, "notes_on_the_results": {"notes": ["Through its 6 Cl, Dy shares edges with 3 V. Through its 6 Cl, V shares edges with 3 Dy. That count leaves out K.", "The magnetic order is undecided, since the lowest states are too close to rank with confidence.", "Occupations of the d shells' natural orbitals, out of 1 for each spin, with U = 1 eV on V: V, majority 0.99 × 3, 0.15 × 2 and minority 0.12 × 2, 0.03 × 3.", "The band gap is indirect, from a point near k = (0.5, 0, 0.33) to a point near k = (0.38, 0.23, 0.02). At their nearest, the two edges' k-points lie 0.27 Å⁻¹ apart. Both edges of the gap belong to the majority spin. The least direct gap within one spin lies at M. Here k is in the reciprocal axes of the conventional cell."]}, "run_times": {"relaxation_and_ground_state": ["The learned potential PET-OMat, first guess at the structure, which DFT may not use (18 atoms): 11 s on 4 vCPUs (AMD EPYC).", "Our DFT code, r²SCAN+U+rVV10 single point, 5 runs (18 atoms): from 7 s (18 k-points, light settings) to 14 s (32 k-points, spin-polarised) on 4 vCPUs (AMD EPYC), summing to 54 s.", "Our DFT code, r²SCAN+U+rVV10 single point, 6 runs (spin-polarised): from 8 s (36 atoms, 9 k-points, light settings) to 13 s (36 atoms, 16 k-points, light settings) on 16 vCPUs (AMD EPYC), summing to 65 s.", "Our DFT code, r²SCAN+U+rVV10 relaxation (18 atoms, 32 k-points, spin-polarised, 6 steps): 12 s on 16 vCPUs (AMD EPYC).", "Our DFT code, r²SCAN+U+rVV10 single point with band energies, 2 runs (18 atoms, 108 k-points, spin-polarised): 15 s (bands at 41 k-points) and 17 s (bands at 40 k-points) on 16 vCPUs (AMD EPYC).", "Together these used 33 vCPU-minutes."]}}